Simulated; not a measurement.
{"formula": "Mg2Rh5BeB2", "space_group": "P4/mbm", "property": "optical response and colour of a metal", "method": {"name": "r²SCAN", "program": "dft", "known_error": "In our tests on 21 metals, its reflectance near 633 nm missed the measured one by 4 percentage points in the median, but by 19 to 28 in copper, TiN and AuAl₂, and in an earlier test by 38 in VN."}, "notes": ["The spectrum is that of independent particles, without local fields or spin–orbit coupling. The free electrons' damping isn't calculated, but taken as 0.1 eV. The transitions between bands are smeared by 0.1 eV, and their lifetimes, which would smooth peaks and dips, are left out.", "A reflectance is a flat surface's at normal incidence, and the colour is that of its mirror reflection in daylight. They and ε are means over polarisations. The film is free-standing and has that mean ε, and the sunlight is AM1.5G. The sphere is far smaller than the wavelength, and a value for a range is a mean over photon energy.", "The lowest plasmon is taken as the first energy at which ε₁ rises through zero with an ε₂ under 2, or under 5 if that zero is sharp. The strongest peak of energy loss can lie far higher. Over 8 eV ε₁ often grazes zero, so the plasmon can be many eV wide, and another zero could have counted. Its energy hasn't been tested against measurement."], "structure": {"cell": {"a": 9.141, "c": 2.867}, "sites": [["Mg", "4g", 0.1752, 0.6752, 0], ["Rh", "2c", 0, 0.5, 0.5], ["Rh", "8j", 0.0702, 0.2073, 0.5], ["Be", "2a", 0, 0, 0], ["B", "4g", 0.37, 0.87, 0]], "relaxed_in": "r²SCAN", "starting_structure": "a calculated one from the Materials Cloud three-dimensional crystals database, as copied in the data set Massive Atomic Diversity"}, "values": {"unscreened_plasma_energy_of_free_electrons_eV": 4.9, "least_unscreened_plasma_energy_over_polarisations_eV": 3.5, "polarisation_of_plasmon_and_onset": "along c", "lowest_plasmon_eV": 17.2, "interband_onset_eV": null, "reflectance_percent": {"450 nm": 47, "550 nm": 47, "633 nm": 53, "650 nm": 55}, "permittivity_at_633_nm": {"ε1": -2.7, "ε2": 14}, "interband_ε2": {"0.5 eV": 61, "0.75 eV": 38, "1 eV": 23, "1.25 eV": 16, "1.5 eV": 16, "2 eV": 13, "3 eV": 10, "5 eV": 8.0}, "plasmonic_quality_−ε1/ε2_at_633_nm": 0.19, "colour_CIELAB": {"L*": 75, "a*": 4, "b*": 2, "C*": 5}, "sunlight_absorbed_by_an_opaque_piece_percent": 40, "daylight_through_a_10_nm_film_percent": 33, "width_of_hyperbolic_range_eV": 0.0, "absorption_of_a_small_sphere_in_water_um2_per_um3": {"400 to 700 nm": 20, "700 to 1350 nm": 6.2}, "mean_interband_ε2_from_800_to_2500_nm": 28}, "ground_state": {"method": "r²SCAN", "program": "dft", "energy_above_hull_meV_per_atom": 0, "magnetic_order": "none"}, "notes_on_the_results": {"notes": ["The free electrons' plasma energy is 4.90 eV (3.5 across c and 6.9 along c). The plasmon is given for light polarised along c, where the crystal conducts best. That polarisation's ε₁ first rises through zero at 2.30 eV, but with an ε₂ of 7.8 that is too damped to count as a plasmon. The lowest zero that is sharp, or has little loss, is the plasmon at 17.20 eV.", "For light polarised along c, the ε₂ of the transitions between bands is already over 1 at 0.3 eV, the lowest energy that is looked at, so no onset is given. A clear window, in which it stays under 1 just above the plasmon, is looked for only where the plasmon lies under 5 eV.", "The absorption of a small sphere of it in water has no strong, clear peak between 0.5 and 5 eV, but rises to 56 μm² per μm³ by 5 eV. The sphere's plasmon needs ε₁ near −3.5 and a small ε₂.", "From 5.40 eV to 7.26 eV, ε₁ is negative for one polarisation and positive for another, and that is the widest of several such stretches. But to count as hyperbolic it has to be larger in size than ε₂ in both, and no such range is 0.05 eV wide. Within that stretch it comes nearest at 6.36 eV, where ε is 1.6 + 5.2i across c and −1.7 + 5.9i along c."]}, "run_times": {"this_property": ["r²SCAN single point with independent-particle optics (20 atoms, 256 k-points, 127 empty bands, k·p interpolation between the k-points): 39 min on 4 vCPUs (AMD EPYC)."]}}